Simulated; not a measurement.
{"series": "The ions of FeBrₙ(CO), in the gas", "what_changes": "the number of Br ligands, n", "about": "These values are gathered from the members' own records, and the series may have further members that aren't given here. A pair of members is compared in the methods that have both. The methods disagree on it if two put it in opposite orders, each by more than any stated margin, and it's otherwise too close to tell if one is within that margin. Signs are counted likewise. A percentage is null where the mean size is within the margin. Agreement between methods doesn't show that they're right.", "quantities": [{"quantity": "the vertical ionisation energy, in eV", "methods_and_checks": ["Single points in PySCF, in a triple-zeta basis with diffuse functions (quadruple zeta for CCSD(T)), on ωB97X-D3(BJ) structures, with a shared spin–orbit shift and, unless the value is vertical, zero-point energy. A member may never have been made. The check that follows covers only the members that are marked as within it. On 24 measured vertical ionisation energies of transition metals' compounds (d⁰ and d¹⁰ halides and oxides, metallocenes and two carbonyls), ωB97M-V is off by a mean of 0.22 eV (2.3%), which passes the limit of 5% that was set beforehand, as do its trends."], "members": [{"member": "Fe(CO)", "note": "The methods disagree on the spin of Fe(CO): in CCSD(T) the triplet, at the anion's structure, is 0.06 eV below the relaxed quintet that is given, in electronic energy. The methods disagree on the spin of Fe(CO): the triplet is lower in ωB97M-V, by up to 0.18 eV. The relaxed Fe(CO) is taken as the quintet in every method.", "ωB97M-V": 6.32, "PBE0-D3(BJ)": 6.69, "r²SCAN-D4": 6.99, "B2GP-PLYP-D3(BJ)": 6.58, "CCSD(T)": 6.65}, {"member": "FeBr(CO)", "ωB97M-V": 8.7, "PBE0-D3(BJ)": 8.64, "r²SCAN-D4": 8.74, "B2GP-PLYP-D3(BJ)": 8.99, "CCSD(T)": 8.66}, {"member": "FeBr2(CO)", "note": "ωB97M-V is 0.35 eV from CCSD(T) for this value, so the main value is unsure.", "ωB97M-V": 9.65, "PBE0-D3(BJ)": 9.3, "r²SCAN-D4": 8.99, "B2GP-PLYP-D3(BJ)": 9.43, "CCSD(T)": 9.3}], "agreement": {"margin": 0.05, "all methods": {"on_each_member's_sign": {"agree": 3, "disagree": 0}, "on_each_pair's_order": {"agree": 3, "disagree": 0}}, "PBE0-D3(BJ) against ωB97M-V": {"on_each_member's_sign": {"agree": 3, "disagree": 0}, "on_each_pair's_order": {"agree": 3, "disagree": 0}, "mean_difference": -0.0133, "mean_absolute_difference_as_percent_of_the_mean_size": 3.2, "mean_absolute_difference_in_changes_between_members_as_percent_of_their_mean_size": 21.6}, "r²SCAN-D4 against ωB97M-V": {"on_each_member's_sign": {"agree": 3, "disagree": 0}, "on_each_pair's_order": {"agree": 3, "disagree": 0}, "mean_difference": 0.0167, "mean_absolute_difference_as_percent_of_the_mean_size": 5.6, "mean_absolute_difference_in_changes_between_members_as_percent_of_their_mean_size": 39.9}, "B2GP-PLYP-D3(BJ) against ωB97M-V": {"on_each_member's_sign": {"agree": 3, "disagree": 0}, "on_each_pair's_order": {"agree": 3, "disagree": 0}, "mean_difference": 0.11, "mean_absolute_difference_as_percent_of_the_mean_size": 3.1, "mean_absolute_difference_in_changes_between_members_as_percent_of_their_mean_size": 15.3}, "CCSD(T) against ωB97M-V": {"on_each_member's_sign": {"agree": 3, "disagree": 0}, "on_each_pair's_order": {"agree": 3, "disagree": 0}, "mean_difference": -0.02, "mean_absolute_difference_as_percent_of_the_mean_size": 2.9, "mean_absolute_difference_in_changes_between_members_as_percent_of_their_mean_size": 20.4}}}, {"quantity": "the adiabatic ionisation energy, in eV", "methods_and_checks": ["Single points in PySCF, in a triple-zeta basis with diffuse functions (quadruple zeta for CCSD(T)), on ωB97X-D3(BJ) structures, with a shared spin–orbit shift and, unless the value is vertical, zero-point energy. A member may never have been made. Each ion has the lowest form that any start reached. Other isomers weren't searched for, and may lie lower. The check that follows covers only the members that are marked as within it. On 23 measured adiabatic ionisation energies of transition metals' compounds (small oxides, carbonyls, Cp compounds and three monofluorides), ωB97M-V is off by a mean of 0.22 eV (2.9%), which passes the limit of 5% that was set beforehand, as do its trends."], "members": [{"member": "Fe(CO)", "note": "It's within the check. The methods disagree on the spin of Fe(CO): in CCSD(T) the triplet, at the anion's structure, is 0.06 eV below the relaxed quintet that is given, in electronic energy. The methods disagree on the spin of Fe(CO): the triplet is lower in ωB97M-V, by up to 0.18 eV. The relaxed Fe(CO) is taken as the quintet in every method. ωB97M-V is 0.40 eV from CCSD(T) for this value, so the main value is unsure.", "ωB97M-V": 6.3, "PBE0-D3(BJ)": 6.71, "r²SCAN-D4": 7.06, "B2GP-PLYP-D3(BJ)": 6.6, "CCSD(T)": 6.7}, {"member": "FeBr(CO)", "ωB97M-V": 8.02, "PBE0-D3(BJ)": 8.19, "r²SCAN-D4": 8.53, "B2GP-PLYP-D3(BJ)": 8.37, "CCSD(T)": 8.1}, {"member": "FeBr2(CO)", "ωB97M-V": 9.43, "PBE0-D3(BJ)": 9.14, "r²SCAN-D4": 8.84, "B2GP-PLYP-D3(BJ)": 9.22, "CCSD(T)": 9.12}], "agreement": {"margin": 0.05, "all methods": {"on_each_member's_sign": {"agree": 3, "disagree": 0}, "on_each_pair's_order": {"agree": 3, "disagree": 0}}, "PBE0-D3(BJ) against ωB97M-V": {"on_each_member's_sign": {"agree": 3, "disagree": 0}, "on_each_pair's_order": {"agree": 3, "disagree": 0}, "mean_difference": 0.0967, "mean_absolute_difference_as_percent_of_the_mean_size": 3.7, "mean_absolute_difference_in_changes_between_members_as_percent_of_their_mean_size": 22.4}, "r²SCAN-D4 against ωB97M-V": {"on_each_member's_sign": {"agree": 3, "disagree": 0}, "on_each_pair's_order": {"agree": 3, "disagree": 0}, "mean_difference": 0.227, "mean_absolute_difference_as_percent_of_the_mean_size": 7.8, "mean_absolute_difference_in_changes_between_members_as_percent_of_their_mean_size": 43.1}, "B2GP-PLYP-D3(BJ) against ωB97M-V": {"on_each_member's_sign": {"agree": 3, "disagree": 0}, "on_each_pair's_order": {"agree": 3, "disagree": 0}, "mean_difference": 0.147, "mean_absolute_difference_as_percent_of_the_mean_size": 3.6, "mean_absolute_difference_in_changes_between_members_as_percent_of_their_mean_size": 17.9}, "CCSD(T) against ωB97M-V": {"on_each_member's_sign": {"agree": 3, "disagree": 0}, "on_each_pair's_order": {"agree": 3, "disagree": 0}, "mean_difference": 0.0567, "mean_absolute_difference_as_percent_of_the_mean_size": 3.3, "mean_absolute_difference_in_changes_between_members_as_percent_of_their_mean_size": 22.7}}}, {"quantity": "the adiabatic electron affinity, in eV", "methods_and_checks": ["Single points in PySCF, in a triple-zeta basis with diffuse functions (quadruple zeta for CCSD(T)), on ωB97X-D3(BJ) structures, with a shared spin–orbit shift and, unless the value is vertical, zero-point energy. A member may never have been made. Each ion has the lowest form that any start reached. Other isomers weren't searched for, and may lie lower. The check that follows covers only the members that are marked as within it. On 36 measured adiabatic electron affinities of transition metals' compounds (mostly oxides and carbonyls, with only two halides), ωB97M-V is off by a mean of 0.20 eV (9.8%), which passes the limit of 12% that was set beforehand, as do its trends."], "members": [{"member": "Fe(CO)", "note": "The methods disagree on the spin of Fe(CO): in CCSD(T) the triplet, at the anion's structure, is 0.06 eV below the relaxed quintet that is given, in electronic energy. The methods disagree on the spin of Fe(CO): the triplet is lower in ωB97M-V, by up to 0.18 eV. The relaxed Fe(CO) is taken as the quintet in every method. In ωB97M-V the neutral is 0.14 eV lower at the anion's structure than at its own, so it has a lower form. Its own record has more doubts.", "ωB97M-V": 0.97, "PBE0-D3(BJ)": 0.84, "r²SCAN-D4": 0.89, "B2GP-PLYP-D3(BJ)": 0.72, "CCSD(T)": 1.2}, {"member": "FeBr(CO)", "note": "In ωB97M-V, FeBr(CO)⁻ is a mixture of spins (⟨S²⟩ is 2.44, against 2.00 for a pure triplet), and no energy is corrected for that.", "ωB97M-V": 1.44, "PBE0-D3(BJ)": 1.38, "r²SCAN-D4": 1.49, "B2GP-PLYP-D3(BJ)": 1.02, "CCSD(T)": 1.69}, {"member": "FeBr2(CO)", "note": "In the reference determinant of CCSD(T), FeBr2(CO)⁻ is a mixture of spins (⟨S²⟩ is 4.11, against 3.75 for a pure quartet), which makes CCSD(T) and B2GP-PLYP-D3(BJ) less sure.", "ωB97M-V": 2.45, "PBE0-D3(BJ)": 2.61, "r²SCAN-D4": 2.93, "B2GP-PLYP-D3(BJ)": 2.73, "CCSD(T)": 2.59}], "agreement": {"margin": 0.05, "all methods": {"on_each_member's_sign": {"agree": 3, "disagree": 0}, "on_each_pair's_order": {"agree": 3, "disagree": 0}}, "PBE0-D3(BJ) against ωB97M-V": {"on_each_member's_sign": {"agree": 3, "disagree": 0}, "on_each_pair's_order": {"agree": 3, "disagree": 0}, "mean_difference": -0.01, "mean_absolute_difference_as_percent_of_the_mean_size": 7.2, "mean_absolute_difference_in_changes_between_members_as_percent_of_their_mean_size": 19.6}, "r²SCAN-D4 against ωB97M-V": {"on_each_member's_sign": {"agree": 3, "disagree": 0}, "on_each_pair's_order": {"agree": 3, "disagree": 0}, "mean_difference": 0.15, "mean_absolute_difference_as_percent_of_the_mean_size": 12.6, "mean_absolute_difference_in_changes_between_members_as_percent_of_their_mean_size": 37.8}, "B2GP-PLYP-D3(BJ) against ωB97M-V": {"on_each_member's_sign": {"agree": 3, "disagree": 0}, "on_each_pair's_order": {"agree": 3, "disagree": 0}, "mean_difference": -0.13, "mean_absolute_difference_as_percent_of_the_mean_size": 19.5, "mean_absolute_difference_in_changes_between_members_as_percent_of_their_mean_size": 47.3}, "CCSD(T) against ωB97M-V": {"on_each_member's_sign": {"agree": 3, "disagree": 0}, "on_each_pair's_order": {"agree": 3, "disagree": 0}, "mean_difference": 0.207, "mean_absolute_difference_as_percent_of_the_mean_size": 12.8, "mean_absolute_difference_in_changes_between_members_as_percent_of_their_mean_size": 7.4}}}, {"quantity": "the peak of the total cross section for ionisation by electrons, in Å²", "methods_and_checks": ["The binary-encounter-Bethe (BEB) model, on PySCF's Hartree–Fock orbitals with its threshold moved to DFT's ionisation energy, or on G₀W₀'s levels from ωB97X-D3(BJ). Both have core potentials beyond Ne. On 1 measured peak cross section of a transition metal's compound, BEB on Hartree–Fock's levels is off by 0.30 Å² (2.0%), but that is too few to judge."], "members": [{"member": "Fe(CO)", "note": "The methods disagree on the spin of Fe(CO): in CCSD(T) the triplet, at the anion's structure, is 0.06 eV below the relaxed quintet that is given, in electronic energy. The methods disagree on the spin of Fe(CO): the triplet is lower in ωB97M-V, by up to 0.18 eV. The relaxed Fe(CO) is taken as the quintet in every method.", "BEB on Hartree–Fock's levels": 6.71, "BEB on G₀W₀'s levels": 7.75}, {"member": "FeBr(CO)", "BEB on Hartree–Fock's levels": 9.53, "BEB on G₀W₀'s levels": 10.9}, {"member": "FeBr2(CO)", "BEB on Hartree–Fock's levels": 13.2, "BEB on G₀W₀'s levels": 14.5}], "agreement": {"BEB on G₀W₀'s levels against BEB on Hartree–Fock's levels": {"on_each_member's_sign": {"agree": 3, "disagree": 0}, "on_each_pair's_order": {"agree": 3, "disagree": 0}, "mean_difference": 1.24, "mean_absolute_difference_as_percent_of_the_mean_size": 12.6, "mean_absolute_difference_in_changes_between_members_as_percent_of_their_mean_size": 5.1}}}, {"quantity": "the mean static electronic polarisability, in Å³", "methods_and_checks": ["ωB97M-V without its VV10 term, in PySCF, with all electrons in x2c-TZVPPall and diffuse functions. The polarisability is the electronic part alone, from the dipole in small static fields. The check that follows covers only the members that are marked as within it. On 16 measured polarisabilities (of hydrides, halides, three metallocenes and OsO4), ωB97M-V is off by a mean of 0.31 Å³ (3.6%), which passes the limit of 6% that was set beforehand, as do its trends."], "members": [{"member": "Fe(CO)", "note": "The methods disagree on the spin of Fe(CO): in CCSD(T) the triplet, at the anion's structure, is 0.06 eV below the relaxed quintet that is given, in electronic energy. The methods disagree on the spin of Fe(CO): the triplet is lower in ωB97M-V, by up to 0.18 eV. The relaxed Fe(CO) is taken as the quintet in every method.", "ωB97M-V": 11.9}, {"member": "FeBr(CO)", "ωB97M-V": 11.0}, {"member": "FeBr2(CO)", "ωB97M-V": 12.9}]}]}